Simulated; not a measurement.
{"formula": "Ca2CrVO6", "space_group": "P2_1/c", "property": "magnetic ground state among collinear orders", "method": {"name": "r²SCAN+U (U = 1 eV on Cr and 1 eV on V)", "program": "dft", "known_error": "On oxides and halides with a U in our tests, it told rightly whether a magnet has a net moment or is an antiferromagnet in 158 of 184, missed measured ordered moments by 0.3 μB on average, and gave an order to 10 of 11 that really have none. Its competing phases and elements may have used one too. Put on one zero, their energies agreed within 0.13 meV per atom in nine of ten, but about one magnetic run in fifty ended in another state."}, "notes": ["The moments are spins alone, and a site's is that within a sphere whose radius is about 0.4 of its atom's shortest bond.", "In our tests on oxides, the gap in r²SCAN with a U missed measured ones by 0.5 eV on average, and was about as often too wide as too narrow."], "caution": "Some of these results are doubtful; see the notes after them.", "values": {"magnetic_order": "antiferromagnetic", "kind_of_order_is_decided_in_this_method": true, "net_moment_μB_per_formula_unit": 0.0, "site_moments_μB": {"Cr": [2.28, -2.28], "V": [0.04, -0.04]}, "list_of_orders": [{"order": "the ground state's order (spins opposed in none of the Cr–Cr pairs at 5.29 Å, all at 5.32 Å and none at 5.36 Å)", "energy_meV_per_magnetic_atom": -33}, {"order": "spins opposed in all of the Cr–Cr pairs at 5.29 Å, half at 5.32 Å and all at 5.36 Å", "energy_meV_per_magnetic_atom": -31}, {"order": "spins opposed in none of the Cr–Cr pairs at 5.29 Å, half at 5.32 Å and all at 5.36 Å", "energy_meV_per_magnetic_atom": -25}, {"order": "spins opposed in all of the Cr–Cr pairs at 5.29 Å, half at 5.32 Å and none at 5.36 Å", "energy_meV_per_magnetic_atom": -24}, {"order": "parallel spins", "energy_meV_per_magnetic_atom": 0}]}, "structure": {"cell": {"a": 5.29, "b": 5.354, "c": 9.18, "beta": 125.14}, "sites": [["Ca", "4e", 0.2569, 0.0397, 0.7495], ["Cr", "2a", 0, 0, 0], ["V", "2d", 0.5, 0, 0.5], ["O", "4e", 0.1872, 0.014, 0.2559], ["O", "4e", 0.2522, 0.7057, 0.0352], ["O", "4e", 0.332, 0.2174, 0.0364]], "relaxed_in": "r²SCAN+U (U = 1 eV on Cr and 1 eV on V)", "starting_structure": "a calculated one from the Alexandria database"}, "ground_state": {"method": "r²SCAN+U", "program": "dft", "energy_above_hull_meV_per_atom": 41}, "notes_on_the_results": {"notes": ["By their coarse meshes of k-points, the list's energies can be several meV off.", "Spins are parallel out to 5.29 Å, and opposed in all of the Cr–Cr pairs at 5.32 Å and in none at 5.35 Å. The spins form alternating (001) layers, 3.8 Å apart.", "This is the lowest state found from nine collinear starts. The list's distances and energies, per Cr, are from rougher runs with fewer k-points, on the structure relaxed from parallel spins. With the two compared states relaxed and with the full k-points, this state lies 34 meV per Cr below parallel spins. The list leaves out further states, from −17.4 up."]}}